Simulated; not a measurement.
{"formula": "HgAl2Se4", "space_group": "I-4", "property": "point defect", "of": {"defect": "interstitial Al"}, "method": {"name": "HSE06 supercell at one k-point, with the atoms held where r²SCAN left them after a search in PBEsol, and corrected for its size", "program": "VASP 6.6.1, with our DFT code for the band gap and the permittivities, and pydefect 0.10.1 for the correction"}, "notes": ["Charges from +3 to +1 were calculated, in a supercell of 56 atoms whose images lie 11.6 Å apart. There, at one mean-value k-point, away from Γ, VASP relaxed eight defect structures with PBEsol, and then, with r²SCAN, the best at each charge that the defect held. A relaxation stops, often at its first step in the second functional, once it is predicted to gain under 4 meV more in the first or 8 meV in the second, and that gain is counted. One that runs out of steps may have up to 50 meV left. The size correction (after Kumagai and Oba) uses a static permittivity of 10.0 to 11.5 by axis.", "Only its likeliest places were calculated, so a lower one may have been missed. Only the nearest neighbours are listed, so longer bonds may be left out.", "The remaining notes are on the crystal's structure and ground state.", "The gap in r²SCAN is typically 20 to 30% too narrow, by our tests.", "With spin–orbit coupling a gap in r²SCAN is usually too narrow, so it needn't be nearer the real one than the gap without."], "caution": "Some of these results are doubtful; see the notes after them.", "structure": {"cell": {"a": 5.811, "c": 10.819}, "sites": [["Hg", "2a", 0, 0, 0], ["Al", "2b", 0, 0, 0.5], ["Al", "2c", 0, 0.5, 0.25], ["Se", "8g", 0.2279, 0.2307, 0.6377]], "relaxed_in": "r²SCAN", "starting_structure": "a measured one from the Crystallography Open Database"}, "values": {"host_band_gap_eV": 2.41, "stable_charges": null, "transition_levels": [{"charges": "+3/+1", "above_valence_band_eV": 2.16, "below_conduction_band_eV": 0.25}, {"charges": "+1/0", "above_valence_band_eV": null, "below_conduction_band_eV": null}]}, "ground_state": {"method": "r²SCAN", "program": "our DFT code", "energy_above_hull_meV_per_atom": 0, "magnetic_order": "none"}, "notes_on_the_results": {"notes": ["VASP then ran HSE06 on three of the defect's structures and on the perfect cell, with the atoms held. Those are the states that were stable in r²SCAN or might become so, and the hybrid hasn't tested any other charge. The valence-band top is the perfect cell's highest level, moved by r²SCAN's step from its k-point to the true top, and the gap of 2.4 eV is HSE06's by our DFT code. These values leave out spin–orbit coupling, which narrows the ground state's gap by 0.12 eV.", "The study in r²SCAN has these doubts. No charge more negative than +1 was calculated. The defect may rearrange again to take more carriers, so which of those are stable isn't known. The hybrid ran only on its structures, so a level beside a charge of 0 isn't settled here either.", "As the Fermi level rises through the gap, the defect's charge seems to go from +3 to +1, then 0. (+3/+1) lies 2.16 eV above the valence-band top and 0.25 eV below the conduction-band bottom. It takes more than one electron at once, but there the charge +2 lies 0.04 eV higher by a hydrogen-like estimate, so near that a negative U isn't shown. (+1/0) is shallow: no supercell had that charge, and a hydrogen-like model with a calculated band mass of 0.21 free-electron masses binds it by roughly 0.024 eV. No negative state was found to be stable in the gap.", "Counting from the valence-band top, the study from r²SCAN's energies, in the same gap, has (+3/+1) at 2.12 eV; (+1/0) shallow, about 0.024 eV from the conduction-band bottom by a hydrogen-like model. Not all of that study's levels are settled.", "At a charge of +3, it has 4 Se at 2.42 Å. At a charge of +1, it has 3 Se at 2.38 to 2.55 Å and 1 Hg at 2.43 Å, and 2 Se atoms have moved 0.8 to 0.9 Å off their sites.", "No run was made at a charge of 0, so a deeper state there isn't ruled out. No run was made at a negative charge, since the search stops where PBEsol shows no level of the defect's own for more electrons, so such a state isn't ruled out.", "HSE06 often makes so wide a gap too narrow, by a few tenths of an eV or, in the widest, by over 2 eV, so levels may lie further from one edge or both than is given, and one just inside the true gap may be missed.", "The remaining notes are on the crystal's structure and ground state.", "Learned potentials relaxed some other structures of this formula and put them higher, and DFT didn't calculate them, so one may still be lower."], "on_the_method": {"known_error": "This sort of defect wasn't checked systematically, but donors' levels deeper than 0.1 eV were 0.3 eV from measured ones on average, and anion vacancies' 0.5 eV."}}, "run_times": {"this_property": ["Our DFT code, r²SCAN single point (7 atoms, 4×4×4 k-mesh): 8 s on 4 vCPUs (Intel Xeon).", "Our DFT code, HSE06 single point with band energies (7 atoms, 4×4×4 k-mesh, bands at 1 k-point): 36 s on 16 vCPUs (Intel Xeon).", "Our DFT code, r²SCAN single point with band energies (7 atoms, 5×5×5 k-mesh, bands at 4 k-points): 9 s on 4 vCPUs (Intel Xeon).", "Our DFT code, r²SCAN DFPT Γ-point phonons, permittivity and Born charges with their ground state (7 atoms, 75 k-points, 7×7×7 k-mesh for the density and further k-points of its own for the field's response): 49 s on 16 vCPUs (AMD EPYC).", "pydefect, finite-size charge corrections, 17 runs: 2 to 3 s each on 4 vCPUs, summing to 35 s.", "Its runs, timed or not, include those on the perfect crystal, and the semilocal search for the defect's structures."]}}